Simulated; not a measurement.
{"formula": "Zn2Ta2O7", "space_group": "C2/m", "property": "large polarons", "method": {"name": "r²SCAN, by Fröhlich's model and Feynman's solution of it, from the band masses, the Born charges and the vibrations at Γ", "program": "dft", "known_error": "In our tests on six simple semiconductors and halides, the electrons' coupling lay within 20% of the value that follows from measurements in five (listed by Devreese, arXiv:cond-mat/0004497) and was half of it in CuCl (whose measured phonon we took from memory), and holes, edges of d or f bands and compounds of Pb, Bi or Po weren't tested."}, "notes": ["Spin–orbit coupling is left out. Where an edge is made of the levels of Ta, other than s levels, it can change that carrier's mass severalfold, and the other values change with the mass.", "Masses are in electron masses, at the polar phonons' energy from each band edge, and α is the Fröhlich coupling. The model leaves out short-range forces, which can trap a carrier whatever its α.", "Here k is in the reciprocal vectors of the cell that is given.", "The remaining notes are on the crystal's structure and ground state.", "In a wide-gap oxide of Ti, V, Nb, Ta, Mo or W, the gap in r²SCAN is typically 0 to 15% below the measured edge of absorption, by our tests."], "caution": "Some of these results are doubtful; see the notes after them.", "structure": {"cell": {"a": 6.729, "b": 8.5, "c": 5.33, "beta": 104.14}, "sites": [["Zn", "4g", 0, 0.3145, 0], ["Ta", "4i", 0.2495, 0, 0.3977], ["O", "2c", 0, 0, 0.5], ["O", "4i", 0.4523, 0, 0.7273], ["O", "8j", 0.2127, 0.1817, 0.2075]], "relaxed_in": "r²SCAN", "starting_structure": "a calculated one from the Alexandria database"}, "values": {"electron_frohlich_coupling": null, "electron_polaron_binding_meV": null, "electron_polaron_mass_m_e": null, "hole_frohlich_coupling": null, "hole_polaron_binding_meV": null, "hole_polaron_mass_m_e": null, "mean_longitudinal_polar_phonon_meV": null}, "ground_state": {"method": "r²SCAN", "program": "dft", "energy_above_hull_meV_per_atom": 101, "magnetic_order": "none"}, "notes_on_the_results": {"notes": ["A vibration at Γ is imaginary, at 73i cm⁻¹, so the crystal would distort. That vibration's kinetic energy is 91% O.", "ε∞ is 3.83. What follows is for the undistorted crystal, and leaves out any vibration that stays imaginary with the long wave's own field. By the others, 1/ε∞ − 1/ε₀, as a mean over directions, is 0.233. The longitudinal polar modes that screen most lie between 10 and 111 meV. One mean stands for them only roughly. Of all this, only ε∞ counts as a value.", "Electrons, at the zone-boundary point k = (0, 1, 0): the conductivity mass is 1.3, and α uses ⟨√m⟩² = 1.4. Summed over the polar modes, α is 5.44, and with a mean phonon of 41 meV the length √(ħ/2mω) is 8.2 Å. The polaron is bound by 245 meV, and its mass is 8.6. With the band's anisotropy, the coupling is taken to add to the polaron's mass as α = 5.99 would in a round band. By direction and band, the masses run from about 0.84 to 3.1 or more, so one mass stands for them only roughly. The polaron's mass is unsure, since at so strong a coupling it rises steeply with any error in α, and the carrier may trap itself. None of these numbers for the electrons counts as a value, since the crystal would distort.", "Holes, at a point near k = (0.1, 0, −0.34): the conductivity mass is 3.2, and α uses ⟨√m⟩² = 3.3. Summed over the polar modes, α is 8.56, and with a mean phonon of 42 meV the length √(ħ/2mω) is 5.2 Å. The polaron is bound by 444 meV, and its mass is 210. The polaron's binding and mass are unsure, since so strongly coupled a carrier may well trap itself and hop, which a large polaron's model doesn't describe. Another valley at the zone-boundary point k = (0.5, 0.5, 0), 0.10 eV further from the gap, is left out. None of these numbers for the holes counts as a value, since the crystal would distort.", "The remaining notes are on the crystal's structure and ground state.", "Another structure of this formula, one built by analogy with a form of Zn₂V₂O₇, in space group C2/c, lies 24 meV per atom below the crystal."]}, "run_times": {"this_property": ["r²SCAN DFPT Γ-point phonons, permittivity and Born charges with their ground state (11 atoms, 75 k-points, further k-points of its own for the field's response): 21 s on 16 vCPUs (AMD EPYC).", "r²SCAN single point with band energies, 6 runs (11 atoms, 75 k-points): from 6 s (bands at 6 k-points) to 12 s (bands at 105 k-points) on 4 vCPUs (AMD EPYC), summing to 51 s.", "r²SCAN single point with band energies (11 atoms, 75 k-points, bands at 197 k-points): 8 s on 16 vCPUs (AMD EPYC).", "Together these used 11 vCPU-minutes."]}}